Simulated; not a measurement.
{"material": "perovskite SrTiO₃ with 2 In for Ti and 1 O vacancy in 4 formula units, in the lowest arrangement found, stress-free", "wanted": "its permittivity, soft modes and gap, as a capacitor's dielectric", "series": ["perovskite SrTiO₃ with 2 M for Ti and 1 O vacancy in 4 formula units, in the lowest arrangement found, stress-free: M changes", "perovskite SrTiO₃ with n times 2 In for Ti and 1 O vacancy, in the lowest arrangement found, stress-free: the share changes"], "method": "Plane-wave PAW DFT in VASP 6.6.1 (a patched build, r10), at 0 K and without spin, in a neutral periodic cell, Sr₄Ti₂In₂O₁₁. It has a cutoff of 600 eV, mostly the GW potentials, a correction for Pulay stress, and 16 k-points, moved a quarter of a step off Γ. The learned potential PET-MAD relaxed all 8 distinct arrangements of the added and missing atoms. It then searched for distortions from 178 shaken starts, and PBEsol relaxed its lowest 3 minima and went on from the lowest. The arrangements had two searches, of which the second and longer favoured symmetric ones, and replaced the first only if PBEsol put it 3 meV per formula unit lower. As the cell repeats, its added In atoms form endless rows of sites under 4 Å apart. Each functional relaxed the atoms and the lattice itself, and went on downhill wherever a vibration at Γ was unstable, alone or with a strain, whose stiffness was taken from the learned potential. So only distortions with this cell's period were tried. Force constants are by central differences: along all 54 directions in PBEsol, and along the soft and polar ones (13 in r²SCAN+rVV10 and 14 in the LDA) in the others, with PBEsol's between the rest. Optical permittivities and Born charges are by perturbation theory, which VASP doesn't have for meta-GGAs. So each permittivity that is labelled r²SCAN+rVV10 has that functional's structure and forces, but PBEsol's optical part and Born charges on that structure. For fields of 1 MV/cm, the atoms are relaxed at fixed strain under the field's forces on their zero-field Born charges, with the symmetry that the field leaves. Gaps are on a finer mesh through Γ. A hybrid's is for the r²SCAN+rVV10 structure, as PBEsol's gap there plus the hybrid's change from it on a coarse mesh. The dielectric-dependent hybrid is PBE0 with its share of exact exchange set to 1 over PBEsol's mean optical permittivity there.", "definitions": "Permittivities are relative and at fixed strain, for one domain with classical ions at 0 K, and have no part from moving walls, hopping defects or carriers. a, b and c are the conventional axes of the ideal perovskite structure, as this cell deforms them. Where it shears them, values along a, b and c are along the three perpendicular directions that lie nearest to them. A mean is a third of the trace. A numerical range is for every force constant being 0.1 eV/Å² stiffer or softer, and a permittivity is given as over a value where a direction that carries a dipole is too flat to resolve. The permittivity between two fields is the change in electric displacement over the change in field, each applied to the relaxed cell. An axis's soft mode is the lowest transverse vibration that gives at least a tenth of the ions' permittivity along it, or else the one that gives most. Where several give about a tenth, a slight change in the forces can change which that is. A negative frequency is an imaginary one. A polar distortion is one that allows a polarisation which the ions on their ideal sites wouldn't, and may be only a dopant's off-centring. Shifts are from the nearest ideal sites, less the anions' mean shift. Their polarisation has no part from the electrons, and includes that of the atoms that move around a dopant or vacancy, which isn't ferroelectricity. Space groups hold within 0.012 Å, and coordinations are Hoppe's effective ones. A cell's framework is the bonds of the cations on Ti's sites, up to 1.3 times each one's mean length. The cell counts as its phase while it keeps most of the ideal framework's bonds, gains few others, and keeps roughly its shape, so it may be tilted, distorted, or rebuilt around a dopant.", "known_errors": ["Against measurements, where the first method is judged by marks that were set beforehand. In these checks alone, a cell with any polar distortion counts as having a 1/ε of 0, since none of the measured crystals is ferroelectric.", "1/ε of titanates and KTaO₃ at room temperature, in r²SCAN+rVV10, PBEsol and the LDA: 5 values are off by a mean 46%, 61% and 32%, or with signs −43%, −61% and −12% (mark 20%). That misses. Scored again afterwards, with each polar cell's own permittivity: 5 values are off by a mean 36%, 42% and 32%, or with signs −33%, −41% and −12%.", "1/ε of rutile, titanates and BaZrO₃ under 50 K, in r²SCAN+rVV10, PBEsol and the LDA: 6 values are off by a mean 32%, 49% and 31%, or with signs −27%, −49% and −2.7% (mark 20%). That misses.", "1/ε between undoped oxides or their axes, in r²SCAN+rVV10, PBEsol and the LDA: 20 changes are off by 23%, 24% and 26% of their mean size (mark 50%); the sign is right in 20, 20 and 20 of 20 (mark 80%). That passes. Scored again afterwards, with each polar cell's own permittivity: 20 changes are off by 24%, 26% and 26% of their mean size; the sign is right in 20, 19 and 20 of 20.", "1/ε with doping or alloying, in rutile, perovskites and MgO, where Al in rutile has only a sign, in r²SCAN+rVV10, PBEsol and the LDA: 7 changes are off by 132%, 122% and 136% of their mean size (mark 50%); the sign is right in 8, 5 and 7 of 10 (mark 80%). That misses. Scored again afterwards, with each polar cell's own permittivity: 7 changes are off by 62%, 72% and 63% of their mean size; the sign is right in 8, 6 and 7 of 10.", "Whether a crystal, alloy or strained film is ferroelectric when cold, in r²SCAN+rVV10, PBEsol and the LDA: it's right in 17, 15 and 17 of 19 (mark 80%). That passes.", "SrTiO₃'s permittivity between ±1 MV/cm at room temperature, from a fit that is probably extrapolated, and which of two directions in rutile a field lowers more, in r²SCAN+rVV10, PBEsol and the LDA: 1 value is off by 39%, 54% and 17%, or with signs 39%, 54% and 17% (mark 30%); the sign is right in 1, 1 and 1 of 1 (mark 100%). That misses.", "Undoped oxides' soft modes at room temperature, in r²SCAN+rVV10, PBEsol and the LDA: 11 values are off by a mean 17%, 27% and 15%, or with signs −14%, −27% and −9% (mark 15%). That misses.", "Undoped oxides' lattice constants at room temperature, in r²SCAN+rVV10, PBEsol and the LDA: 12 values are off by a mean 0.2%, 0.3% and 1.2%, or with signs −0.2%, −0.3% and −1.2% (mark 0.5%). That passes.", "Undoped oxides' optical permittivity, which for the first method is PBEsol's on its structure, in r²SCAN+rVV10, PBEsol and the LDA: 7 values are off by a mean 15%, 16% and 15%, or with signs 15%, 16% and 15% (mark 10%). That misses.", "Undoped oxides' gaps, mostly optical ones, in HSE06, the dielectric-dependent hybrid, r²SCAN+rVV10, PBEsol and the LDA: 18 values are off by a mean 8%, 6%, 29%, 42% and 40%, or with signs −2.6%, 3.0%, −29%, −42% and −40% (mark 10%); 11 changes are off by 38%, 20%, 38%, 48% and 43% of their mean size (mark 50%); the sign is right in 10, 11, 10, 9 and 10 of 11 (mark 80%). That passes.", "Undoped SrTiO₃ is slightly ferroelectric here in r²SCAN+rVV10 and PBEsol, but not in the LDA, so a change that undoes this can raise its permittivity. The real crystal isn't polar even when cold, because of its ions' quantum motion, which is left out here.", "A ferroelectric cell's permittivity is that of one frozen domain. So a dopant or strain that makes it more polar can lower it here, and yet raise it at room temperature, by bringing the Curie point nearer. No such permittivity has a check against measurements.", "A finer k-mesh moved a soft mode's force constant by up to 0.1 eV/Å² in rutile, anatase and SrTiO₃, which is about 3% of a permittivity of 100, and 30% of one of 1,000. Equivalent axes can differ by as much. Four cases were repeated whole on finer meshes, which moved their gaps by under 1%.", "In the first 63 repeats in Quantum ESPRESSO, with other potentials, PBEsol's 1/ε differed by a median 3%. Soft crystals differed more: KTaO₃'s permittivity was about 330 here and 2,500 there, and BaO's 109 and 75.", "A doped cell is one arrangement, and not an average over them. So the arrangement, and the cell's shape, can decide the sign of a change, and of a trend with the share.", "The learned potential slightly favours polar forms. Of the first 135 cells that were searched again from another seed, two ended lower, by 1 and 4 meV per formula unit. "], "doubts": ["Some of these results are doubtful; see the notes after them."], "static_permittivity_along_a_b_c": {"r²SCAN+rVV10": [23.0, 26.1, 15.8], "PBEsol": [28.3, 40.0, 16.1], "LDA": [25.0, 30.3, 17.6]}, "mean_static_permittivity": {"r²SCAN+rVV10": 21.6, "PBEsol": 28.1, "LDA": 24.3}, "optical_permittivity_along_a_b_c": {"PBEsol on the r²SCAN+rVV10 structure": [4.42, 4.6, 4.63], "PBEsol": [4.41, 4.6, 4.61], "LDA": [4.45, 4.61, 4.68]}, "along b (the most polarisable axis in PBEsol)": {"static_permittivity's_numerical_range": {"r²SCAN+rVV10": [24.3, 29.3], "PBEsol": [32.0, 84.3], "LDA": [26.4, 44.7]}, "permittivity_between_fields_of_±1_MV_per_cm": {"r²SCAN+rVV10": 26.3, "PBEsol": 40.0, "LDA": 30.2}, "polarisation_gained_in_each_field_uC_per_cm2": {"r²SCAN+rVV10": [2.24, 2.24], "PBEsol": [3.45, 3.45], "LDA": [2.59, 2.59]}, "energy_stored_in_each_field_J_per_cm3": {"r²SCAN+rVV10": [1.13, 1.13], "PBEsol": [1.65, 1.65], "LDA": [1.3, 1.3]}}, "soft_mode_along_a_b_c_per_cm": {"r²SCAN+rVV10": [74, 59, 182], "PBEsol": [57, 40, 172], "LDA": [64, 46, 177]}, "its_share_of_the_ions'_permittivity": {"r²SCAN+rVV10": [0.17, 0.26, 0.16], "PBEsol": [0.28, 0.53, 0.17], "LDA": [0.2, 0.38, 0.14]}, "the_cell's_lowest_and_highest_optical_vibration_per_cm": {"PBEsol": [40, 788]}, "gap_eV": {"r²SCAN+rVV10": 3.2, "PBEsol": 2.73, "LDA": 2.92, "HSE06": 4.28, "dielectric-dependent hybrid": 4.75}, "dielectric-dependent_hybrid's_share_of_exact_exchange": 0.22, "space_group": {"r²SCAN+rVV10": "Cm, with a polar distortion", "PBEsol": "Cm, with a polar distortion", "LDA": "Cm, with a polar distortion"}, "a_b_c_A": {"r²SCAN+rVV10": [4.046, 3.969, 4.089], "PBEsol": [4.048, 3.966, 4.086], "LDA": [4.017, 3.931, 4.01]}, "angles_deg": {"r²SCAN+rVV10": [90.0, 88.1, 90.0], "PBEsol": [90.0, 88.0, 90.0], "LDA": [90.0, 88.0, 90.0]}, "volume_per_formula_unit_A3": {"r²SCAN+rVV10": 65.61, "PBEsol": 65.56, "LDA": 63.3}, "mean_polar_shift_of_Ti_along_a_b_c_A": {"r²SCAN+rVV10": [0.116, 0.0, 0.211], "PBEsol": [0.125, 0.0, 0.221], "LDA": [0.108, 0.0, 0.187]}, "polarisation_of_the_ions'_shifts_by_formal_charges_uC_per_cm2": {"r²SCAN+rVV10": 24.3, "PBEsol": 26.1, "LDA": 23.0}, "mean_angle_at_the_anions_that_join_octahedra_deg": {"r²SCAN+rVV10": 158.5, "PBEsol": 157.4, "LDA": 157.8}, "what_explains_them_in_r²SCAN+rVV10": {"by_element": {"Sr": {"mean_bond_A": 2.67, "shortest_bond_A": 2.51, "coordination": 8.1, "largest_shift_A": 0.41, "mean_PBEsol_born_charge_along_a_b_c_e": [2.51, 2.55, 2.48]}, "In": {"mean_bond_A": 2.104, "shortest_bond_A": 2.003, "coordination": 5.0, "largest_shift_A": 0.25, "mean_PBEsol_born_charge_along_a_b_c_e": [3.32, 3.79, 3.35]}, "Ti": {"mean_bond_A": 1.883, "shortest_bond_A": 1.81, "coordination": 4.6, "largest_shift_A": 0.27, "mean_PBEsol_born_charge_along_a_b_c_e": [4.5, 4.91, 4.99]}, "O": {"largest_shift_A": 0.77, "mean_PBEsol_born_charge_along_a_b_c_e": [-2.33, -2.51, -2.42]}}, "framework's_bonds": {"ideal": 22, "lost": 0, "new": 0}, "cations_on_the_sites_beside_each_anion_vacancy": ["In Ti"], "valence_edge": {"over_the_mean_potential_at_the_oxygen_cores_eV": 121.95, "elements'_shares": {"O": 0.97}}, "conduction_edge": {"over_the_mean_potential_at_the_oxygen_cores_eV": 125.15, "elements'_shares": {"In": 0.43, "O": 0.37, "Ti": 0.11, "Sr": 0.09}}}, "changes": {"from": "perovskite SrTiO₃, stress-free", "1000 over the mean static permittivity": {"r²SCAN+rVV10": 44.7, "PBEsol": 32.4, "LDA": 39.7, "methods_agree_on_the_sign": "yes"}, "the permittivity between fields of ±1 MV/cm along the most polarisable axis": {"r²SCAN+rVV10": -212.7, "PBEsol": -227.0, "LDA": -164.8, "methods_agree_on_the_sign": "yes"}, "the gap, in eV": {"r²SCAN+rVV10": 0.82, "PBEsol": 0.61, "LDA": 0.94, "HSE06": 0.79, "dielectric-dependent hybrid": 1.33, "methods_agree_on_the_sign": "yes"}}, "r²SCAN+rVV10_structure": {"cell_A": [[4.045, 3.969, 0.067], [4.045, -3.969, 0.067], [-0.133, 0.0, -8.176]], "fractional_positions": {"Sr": "0.0130 0.0068 0.5144; 0.0153 0.0190 0.9633; 0.5068 0.5130 0.5144; 0.5190 0.5153 0.9633", "In": "0.0159 0.5159 0.7439; 0.9651 0.4651 0.2503", "Ti": "0.5086 0.0086 0.7277; 0.5096 0.0096 0.2368", "O": "0.0651 0.5651 0.4803; 0.0233 0.5233 0.0141; 0.2719 0.2514 0.7510; 0.4678 0.9678 0.5087; 0.1958 0.1204 0.2442; 0.5497 0.0497 0.0168; 0.2771 0.7771 0.7782; 0.7527 0.2527 0.7285; 0.7514 0.7719 0.7510; 0.7215 0.2215 0.3189; 0.6204 0.6958 0.2442"}}, "notes_on_the_results": {"doubts": ["In PBEsol and the LDA a vibration that carries a dipole is so soft that the static permittivity along b (the most polarisable axis in PBEsol) is uncertain by more than 20%."]}, "run_times": ["a search with the learned potential PET-MAD (19 atoms): 97 s on 16 vCPUs (AMD EPYC).", "a search with the learned potential PET-MAD (19 atoms): 135 s on 32 vCPUs (Intel Xeon).", "PBEsol relaxation in VASP, 4 runs (19 atoms): 134 to 455 s each on 16 vCPUs (AMD EPYC, Intel Xeon).", "PBEsol forces on displaced atoms in VASP, 4 runs (19 atoms): 1,019 to 1,374 s each on 16 vCPUs (AMD EPYC).", "r²SCAN+rVV10 relaxation in VASP (19 atoms): 723 s on 16 vCPUs (AMD EPYC).", "PBEsol permittivity and Born charges by perturbation theory in VASP, 2 runs (19 atoms): 1,989 to 2,029 s each on 16 vCPUs (AMD EPYC).", "r²SCAN+rVV10 forces on displaced atoms in VASP, 3 runs (19 atoms): 749 to 1,007 s each on 16 vCPUs (AMD EPYC, Intel Xeon).", "r²SCAN+rVV10 relaxation under constant forces in VASP (19 atoms): 1,165 s on 16 vCPUs (AMD EPYC).", "r²SCAN+rVV10 levels on a fine mesh in VASP (19 atoms): 272 s on 16 vCPUs (Intel Xeon).", "PBEsol relaxation under constant forces in VASP (19 atoms): 384 s on 16 vCPUs (AMD EPYC).", "PBEsol levels on a fine mesh in VASP, 2 runs (19 atoms): 148 to 219 s each on 16 vCPUs (AMD EPYC).", "LDA relaxation in VASP (19 atoms): 238 s on 16 vCPUs (Intel Xeon).", "LDA forces on displaced atoms in VASP, 2 runs (19 atoms): 130 to 728 s each on 16 vCPUs (AMD EPYC).", "LDA permittivity and Born charges by perturbation theory in VASP (19 atoms): 841 s on 16 vCPUs (AMD EPYC).", "LDA relaxation under constant forces in VASP (19 atoms): 224 s on 16 vCPUs (AMD EPYC).", "LDA levels on a fine mesh in VASP (19 atoms): 273 s on 16 vCPUs (AMD EPYC).", "HSE06 single point in VASP (19 atoms): 531 s on 32 vCPUs (AMD EPYC).", "dielectric-dependent hybrid single point in VASP (19 atoms): 443 s on 32 vCPUs (AMD EPYC)."]}